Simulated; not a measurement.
{"material": "amorphous Ge₃₆P₁₃Te₅₁", "family": "selector and phase-change alloys", "design": {"base": "Te", "second": "Ge", "second_percent": 36, "third": "P", "third_percent": 13, "fourth": null, "fourth_percent": 0}, "nominal_atomic_percent": {"Ge": 36.0, "P": 13.0, "Te": 51.0}, "method": "One cell of this glass, which learned potentials quenched from the melt and DFT then relaxed. One cell's values scatter about the glass's. The melts were cooled under a load, which was chosen to bring six trial glasses near their measured densities. So fast a quench leaves more disorder than a real glass has, and the composition may really crystallise or unmix. VASP then calculated the cells in r²SCAN+rVV10 at one k-point, without spin. A cell counts as relaxed if no force is over 0.15 eV/Å. A learned potential proposes how the ions follow a strain or a field, and directions in which it slides are pinned. That can leave one cell's modulus a fifth too high. The moduli are Voigt's averages, an upper bound. Neighbours are counted within 0.4 Å of the sum of their covalent radii but not across four-membered rings, and their means are over the atoms. The mean bond length averages each kind of bond's median. The formation energy is from the elements' crystals and molecules, whose runs had their own cutoff and k-meshes, with no correction. The electrons' responses are plain r²SCAN's. The spectrum is of independent electrons on a finer mesh, with the empty bands raised by HSE06's shift. Tauc's line is fitted where α is 100,000 to 400,000 per cm. The index is at 1550 nm, from that spectrum alone. The index leaves out the defects' absorption, below the Tauc gap or under 0.25 eV in r²SCAN. A nearly gapless cell's index can be a fifth from the others'.", "check_against_measurements": {"summary": "Against measurements on chalcogenide films and glasses, this method's mean error, and its root-mean-square error in a change, were: density 3% low and 4% (32 cases, and 1 with no value); Young's modulus 14% low and 20% (32 cases); index 7% high and 11% (18 cases); dielectric constant κ 4% high and 24% (8 cases, and 2 with no value); Tauc gap 22% low and 29% (27 cases). Over amorphous materials of all sorts, they were 1% high and 2% for 50 bond lengths, and 1% high and 13% for 53 coordination numbers. Between like materials the Tauc gap did no better than predicting no change. There were too few cases to judge dielectric constant κ. No formation energy or thermal conductivity was compared.", "properties": {"density": {"bar": "met", "least_change_taken_as_resolved": "10%"}, "Young's modulus": {"bar": "missed, with an error in a change of 20%, against a bar of 13% and 44% for predicting no change", "least_change_taken_as_resolved": "22%"}, "refractive index": {"bar": "missed, with an error in a change of 11%, against a bar of 3.5% and 22% for predicting no change", "least_change_taken_as_resolved": "13%"}, "mean bond length": {"bar": "missed, with an error in a change of 2.7% among films, against a bar of 2% and 22% for predicting no change", "least_change_taken_as_resolved": "4%"}, "mean coordination number": {"bar": "missed, with an error in a change of 13% (15% among films), against a bar of 10% and 69% for predicting no change", "least_change_taken_as_resolved": "17%"}}, "failed": {"Tauc gap, between like materials": "an error in a change of 29%, against a bar of 9% and 24% for predicting no change"}}, "atoms_in_the_cell": {"Ge": 35, "P": 12, "Te": 49}, "density_g_per_cm3": 5.262, "youngs_modulus_gpa": 26.36, "mean_coordination": 2.896, "mean_bond_length_angstrom": 2.624, "formation_energy_ev_per_atom": 0.074, "bulk_modulus_gpa": 20.481, "shear_modulus_gpa": 10.253, "failures": [], "structure_from_the_learned_potential": {"cubic_cell_side_angstrom": 14.178, "positions_angstrom": {"Ge": [[11.772, 2.022, 10.056], [10.982, 5.49, 7.58], [3.57, 13.086, 5.102], [10.205, 12.508, 12.003], [8.192, 1.285, 10.011], [0.906, 0.322, 3.698], [7.961, 6.577, 9.378], [4.188, 8.091, 0.96], [4.42, 7.572, 7.566], [13.487, 4.873, 10.604], [0.913, 0.773, 11.759], [5.811, 2.544, 2.447], [3.532, 5.638, 4.591], [5.007, 3.767, 13.166], [1.212, 0.978, 7.475], [2.925, 12.076, 0.637], [1.043, 13.896, 14.085], [12.555, 6.858, 12.991], [5.881, 12.528, 4.275], [7.584, 10.42, 9.136], [0.136, 8.216, 6.958], [4.533, 4.739, 2.503], [11.706, 10.531, 5.456], [10.574, 2.985, 2.819], [13.762, 10.711, 12.709], [7.918, 11.2, 6.808], [7.095, 9.639, 4.968], [11.235, 9.945, 9.844], [0.094, 6.533, 5.099], [8.434, 5.796, 1.142], [4.754, 13.936, 9.006], [6.097, 11.845, 13.283], [2.715, 9.693, 11.554], [10.924, 10.507, 1.293], [10.698, 8.352, 4.724]], "P": [[3.06, 1.031, 10.712], [4.489, 6.711, 11.244], [7.746, 5.48, 11.558], [6.261, 9.721, 12.065], [8.961, 8.731, 10.09], [0.841, 7.099, 2.973], [5.688, 7.615, 9.59], [5.472, 9.78, 9.982], [5.689, 4.851, 11.161], [7.586, 7.059, 13.047], [5.461, 7.831, 12.935], [8.395, 9.023, 12.218]], "Te": [[14.15, 10.738, 6.37], [8.696, 7.924, 6.435], [10.448, 11.834, 7.381], [2.866, 8.168, 4.11], [9.519, 13.658, 4.297], [1.546, 9.645, 14.107], [11.156, 3.805, 0.441], [13.472, 14.174, 5.783], [0.683, 6.844, 11.817], [11.563, 9.244, 12.649], [7.274, 3.328, 0.308], [13.234, 4.008, 8.14], [13.541, 14.163, 9.774], [2.929, 1.487, 4.941], [13.383, 8.957, 2.586], [4.53, 1.216, 12.759], [12.382, 7.713, 8.684], [7.759, 12.524, 10.673], [6.749, 13.632, 6.677], [10.114, 1.209, 8.045], [1.52, 4.48, 5.744], [9.574, 0.791, 1.888], [6.177, 6.806, 2.389], [3.084, 4.932, 0.349], [11.053, 5.339, 11.464], [4.845, 2.265, 7.997], [8.976, 11.996, 0.203], [5.325, 10.535, 1.438], [9.204, 8.935, 2.651], [11.788, 5.712, 4.801], [5.323, 14.137, 2.056], [0.496, 10.775, 10.325], [0.092, 1.592, 1.578], [9.999, 1.071, 12.097], [5.483, 5.598, 6.301], [2.845, 3.296, 9.7], [12.199, 6.314, 1.352], [2.035, 7.447, 8.6], [2.642, 12.782, 7.621], [3.681, 12.197, 11.962], [4.826, 9.922, 6.608], [7.134, 2.556, 4.694], [0.481, 3.274, 12.331], [8.752, 4.647, 3.903], [1.783, 12.047, 3.362], [11.731, 12.197, 3.391], [12.407, 2.842, 4.694], [8.817, 3.689, 8.403], [12.839, 12.774, 13.919]]}}, "structure_relaxed_by_dft": {"cubic_cell_side_angstrom": 14.248, "positions_angstrom": {"Ge": [[11.85, 1.987, 10.252], [11.045, 5.401, 7.817], [3.654, 13.115, 5.212], [10.281, 12.569, 12.172], [8.224, 1.157, 10.06], [0.915, 0.36, 3.825], [8.007, 6.621, 9.358], [4.14, 8.086, 0.902], [4.445, 7.641, 7.547], [13.726, 4.827, 10.567], [0.93, 0.767, 11.856], [5.89, 2.59, 2.484], [3.448, 5.598, 4.612], [5.006, 3.781, 13.155], [1.418, 0.988, 7.511], [2.692, 11.768, 0.549], [1.281, 14.051, 14.229], [12.637, 6.902, 12.926], [6.047, 12.742, 4.35], [7.646, 10.506, 9.137], [0.202, 8.352, 6.956], [4.541, 4.732, 2.531], [11.826, 10.626, 5.49], [10.476, 3.088, 2.747], [13.839, 10.744, 12.791], [8.027, 11.355, 6.813], [7.116, 9.862, 4.885], [11.3, 9.977, 9.88], [14.242, 6.571, 5.185], [8.471, 5.82, 1.094], [4.93, 14.064, 9.011], [6.11, 11.835, 13.379], [2.66, 9.591, 11.511], [11.079, 10.546, 1.394], [10.738, 8.42, 4.847]], "P": [[3.071, 1.013, 10.803], [4.591, 6.764, 11.216], [7.814, 5.528, 11.561], [6.299, 9.755, 12.068], [9.011, 8.789, 10.087], [0.736, 7.067, 3.031], [5.756, 7.695, 9.564], [5.518, 9.853, 9.974], [5.763, 4.902, 11.16], [7.672, 7.143, 13.032], [5.554, 7.835, 12.93], [8.441, 9.126, 12.218]], "Te": [[0.038, 10.893, 6.443], [8.611, 8.157, 6.46], [10.563, 11.912, 7.454], [2.823, 8.119, 4.002], [9.584, 13.758, 4.277], [1.429, 9.306, 14.026], [10.971, 3.972, 0.332], [13.618, 0.067, 5.967], [0.79, 6.86, 11.887], [11.616, 9.296, 12.701], [7.27, 3.35, 0.273], [13.264, 3.789, 8.176], [13.586, 14.163, 9.933], [2.969, 1.482, 5.072], [13.469, 9.009, 2.554], [4.623, 1.217, 12.775], [12.361, 7.863, 8.468], [7.807, 12.514, 10.837], [6.826, 13.876, 6.778], [10.233, 1.11, 8.145], [1.444, 4.518, 5.889], [9.609, 0.801, 1.835], [6.108, 6.894, 2.347], [3.081, 4.873, 0.349], [11.218, 5.365, 11.33], [4.82, 2.334, 8.028], [9.085, 12.016, 0.331], [5.124, 10.61, 1.506], [9.279, 9.038, 2.719], [11.726, 5.758, 4.935], [5.251, 0.074, 2.182], [0.537, 10.867, 10.402], [0.083, 1.574, 1.67], [9.956, 1.051, 12.234], [5.481, 5.635, 6.285], [2.899, 3.301, 9.876], [12.188, 6.432, 1.237], [2.073, 7.536, 8.627], [2.781, 12.818, 7.765], [3.65, 12.123, 12.123], [4.852, 9.974, 6.538], [7.237, 2.574, 4.711], [0.201, 3.153, 12.485], [8.658, 4.792, 3.833], [1.855, 12.175, 3.45], [11.858, 12.352, 3.428], [12.257, 2.842, 4.589], [8.872, 3.538, 8.405], [13.118, 12.843, 14.11]]}}, "run_times": ["melt and quench on a learned NEP in LAMMPS, and an anneal on PET-MAD-S 1.6, 6 runs (96 to 104 atoms): 1,350 to 1,699 s each on 4 vCPUs (AMD EPYC).", "r²SCAN+rVV10 relaxation in VASP, 6 runs (96 to 104 atoms): 512 to 1,318 s each on 16 vCPUs (AMD EPYC).", "a step, with no result, 4 runs: 105 to 9,577 s each on 16 vCPUs (AMD EPYC, Intel Xeon).", "r²SCAN+rVV10 elastic constants in VASP, 6 runs (96 to 104 atoms): 789 to 1,771 s each on 16 vCPUs (AMD EPYC).", "HSE06 levels in VASP, 4 runs (96 to 104 atoms): 144 to 223 s each on 16 vCPUs (AMD EPYC).", "r²SCAN optical spectrum in VASP, 4 runs (96 to 104 atoms): 559 to 670 s each on 16 vCPUs (AMD EPYC)."]}